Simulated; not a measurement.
{"formula": "WNi2Rh", "space_group": "Pmmn", "property": "Bader charges", "method": {"name": "r²SCAN, with Bader's analysis of the density", "program": "our DFT code", "known_error": "In our tests on over 100 crystals, our DFT code's and VASP's mean charges of an element differed by 0.01 e in the median, and by about 0.3 e at most, in perchlorates, where our DFT code's match a calculation with all the electrons."}, "notes": ["A Bader charge is not an oxidation state: in a salt it's usually smaller, and in an alloy it also counts how the atoms share the space.", "Our own script averages the atoms' charges, and gives any maximum of the density on a bond between two like atoms of a non-metal or metalloid to those atoms.", "Electrons between the atoms, as in an electride, count as an atom's unless the density has a maximum there.", "The values leave out spin–orbit coupling."], "caution": "The crystal's structure or ground state is in some doubt; see the notes after the results.", "values": {"mean_charges_e": {"W": 0.95, "Ni": -0.18, "Rh": -0.6}, "mean_basin_volumes_Å3": {"W": 13.4, "Ni": 10.9, "Rh": 14.7}}, "structure": {"origin_choice": 2, "cell": {"a": 4.258, "b": 5.172, "c": 4.531}, "sites": [["W", "2a", 0.25, 0.25, 0.1651], ["Ni", "4e", 0.25, 0.5004, 0.6543], ["Rh", "2b", 0.25, 0.75, 0.1637]], "relaxed_in": "r²SCAN", "starting_structure": "a calculated one from the Alexandria database"}, "ground_state": {"method": "r²SCAN", "program": "our DFT code", "energy_above_hull_meV_per_atom": 41, "magnetic_order": "none"}, "notes_on_the_results": {"notes": ["The remaining notes are on the crystal's structure and ground state.", "The crystal lies 41 meV per atom above another structure of this formula, one built by analogy with a form of WNi₂Ir, in space group Pnma."]}, "run_times": {"this_property": ["Our DFT code, r²SCAN single point with Bader charges (8 atoms, 864 k-points): 63 s on 4 vCPUs (Intel Xeon)."]}}